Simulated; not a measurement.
{"formula": "Sc3Ni4Sn2", "space_group": "P-3m1", "property": "electric field gradients and quadrupole couplings", "method": {"name": "r²SCAN", "program": "our DFT code", "known_error": "In our tests on 74 crystals, 83 quadrupole couplings of various elements lay typically 10% from the measured ones, and within 25% four times in five, though small ones can be far off."}, "notes": ["The gradients are for atoms at rest. Vzz is the tensor's principal value of largest size. A coupling is the size of eQVzz/h, for the isotope's tabulated quadrupole moment Q (Stone, IAEA, INDC(NDS)-0833, 2021). A site's number counts its element's sites in the structure's order.", "Spin–orbit coupling is left out, which can move the gradients at and beside Sn. In our tests it moved some heavy elements' by next to nothing, and Bi's in Bi₂Se₃ by over half."], "caution": "Some of these results are doubtful; see the notes after them.", "structure": {"cell": {"a": 4.411, "c": 8.402}, "sites": [["Sc", "1a", 0, 0, 0], ["Sc", "2d", "1/3", "2/3", 0.4115], ["Ni", "2c", 0, 0, 0.3458], ["Ni", "2d", "1/3", "2/3", 0.0933], ["Sn", "2d", "1/3", "2/3", 0.7836]], "relaxed_in": "r²SCAN", "starting_structure": "a calculated one from the Alexandria database"}, "values": {"sites": {"Sc1": {"Vzz_1e21_V_per_m2": 1.98, "asymmetry": 0.0, "Vzz_axis": "along c (towards a neighbouring Ni)", "isotope": "45Sc", "quadrupole_coupling_size_MHz": 10.5, "highest_NQR_line_MHz": 2.26}, "Sc2": {"Vzz_1e21_V_per_m2": 0.21, "asymmetry": 0.0, "Vzz_axis": "along c (towards a neighbouring Ni)", "isotope": "45Sc", "quadrupole_coupling_size_MHz": 1.14, "highest_NQR_line_MHz": 0.244}, "Ni1": {"Vzz_1e21_V_per_m2": -2.47, "asymmetry": 0.0, "isotope": "61Ni", "quadrupole_coupling_size_MHz": 9.68, "highest_NQR_line_MHz": 4.84}, "Ni2": {"Vzz_1e21_V_per_m2": -0.29, "asymmetry": 0.0, "isotope": "61Ni", "quadrupole_coupling_size_MHz": 1.13, "highest_NQR_line_MHz": 0.565}, "Sn": {"Vzz_1e21_V_per_m2": -4.48, "asymmetry": 0.0}}}, "ground_state": {"method": "r²SCAN", "program": "our DFT code", "energy_above_hull_meV_per_atom": 84, "magnetic_order": "none"}, "notes_on_the_results": {"notes": ["The gradient at Ni1 and Ni2 is less sure than the known error says. In our repeats of gradients over 0.3 × 10²¹ V/m² that passed our other checks, our DFT code's and VASP's sizes differed by over a quarter at 17 of 48 sites of Ni and 12 of 44 of Ir, against 4% of all others.", "At Ni1, Ni2 and Sn, a coarser mesh of k-points may change the gradient by up to a quarter, or by 0.04 × 10²¹ V/m² where it is small."]}, "run_times": {"this_property": ["Our DFT code, r²SCAN single point with electric field gradients, 2 runs (9 atoms): 14 s (1,800 k-points) and 21 s (3,630 k-points) on 16 vCPUs (AMD EPYC)."]}}